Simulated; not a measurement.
{"material": "amorphous In₅₀Zn₅₀ oxide", "family": "amorphous oxide semiconductors", "design": {"base": "Zn", "second": "In", "second_percent": 50, "third": null, "third_percent": 0, "fourth": null, "fourth_percent": 0}, "nominal_atomic_percent": {"In": 22.22, "O": 55.56, "Zn": 22.22}, "method": "One cell of this glass, which learned potentials quenched from the melt and DFT then relaxed. One cell's values scatter about the glass's. Springs kept the hot anions from pairing. So fast a quench leaves more disorder than a real glass has, and the composition may really crystallise or unmix. VASP then calculated the cells in r²SCAN+rVV10 at one k-point, without spin. A learned potential proposes how the ions follow a strain or a field, and directions in which it slides are pinned. That can leave one cell's modulus a fifth too high. The moduli are Voigt's averages, an upper bound. Neighbours are counted within 1.32 times the cation's usual distance to its three nearest anions, and their means are over the cations. The mean bond length averages each kind of bond's median. The formation energy is from the elements' crystals and molecules, with no correction. The electrons' responses are plain r²SCAN's. The spectrum is of independent electrons on a finer mesh, with the empty bands raised by HSE06's shift. Tauc's line is fitted where α is 30,000 to 200,000 per cm, and no gap is given where it ends well below the cells' lowest transitions. The index is at 633 nm, from ε∞ in a finite field, with that spectrum's dispersion.", "check_against_measurements": {"summary": "Against measurements on dense films and bulk glasses of oxides and oxynitrides, this method's mean error, and its root-mean-square error in a change, were: density 1% low and 5% (45 cases); Young's modulus 18% low and 21% (29 cases); index 1% high and 3% (34 cases); dielectric constant κ 3% low and 37% (76 cases); Tauc gap 13% low and 23% (31 cases, and 1 with no value). Over amorphous materials of all sorts, they were 1% high and 2% for 50 bond lengths, and 1% high and 13% for 53 coordination numbers. No formation energy or thermal conductivity was compared.", "properties": {"density": {"bar": "met", "least_change_taken_as_resolved": "12%"}, "Young's modulus": {"bar": "missed, with an error in a change of 21% (23% among films), against a bar of 11% and 64% for predicting no change", "least_change_taken_as_resolved": "26%"}, "refractive index": {"bar": "missed, with an error in a change of 4.1% among films, against a bar of 3.5% and 19% for predicting no change", "least_change_taken_as_resolved": "7%"}, "dielectric constant κ": {"bar": "missed, with an error in a change of 37% (45% among films), against a bar of 15% and 90% for predicting no change", "least_change_taken_as_resolved": "57%"}, "mean bond length": {"bar": "missed, with an error in a change of 2.7% among films, against a bar of 2% and 22% for predicting no change", "least_change_taken_as_resolved": "4%"}, "mean coordination number": {"bar": "missed, with an error in a change of 13% (15% among films), against a bar of 10% and 69% for predicting no change", "least_change_taken_as_resolved": "17%"}}}, "atoms_in_the_cell": {"In": 22, "O": 55, "Zn": 22}, "density_g_per_cm3": 6.304, "youngs_modulus_gpa": 107.952, "mean_coordination": 4.705, "mean_bond_length_angstrom": 2.082, "formation_energy_ev_per_atom": -1.671, "static_dielectric_constant": 13.913, "bulk_modulus_gpa": 110.287, "shear_modulus_gpa": 40.375, "hse06_gap_between_levels_at_gamma_ev": 1.933, "failures": [], "structure_from_the_learned_potential": {"cubic_cell_side_angstrom": 10.86, "positions_angstrom": {"In": [[0.065, 8.678, 9.763], [0.616, 1.046, 2.039], [7.729, 10.094, 7.738], [10.064, 2.306, 4.521], [7.884, 8.247, 10.52], [5.489, 8.959, 2.385], [8.627, 10.609, 1.849], [3.168, 6.765, 3.588], [7.819, 5.208, 10.109], [7.819, 4.594, 4.889], [10.831, 4.85, 9.626], [4.298, 0.851, 8.365], [5.341, 6.044, 8.156], [4.66, 9.44, 6.041], [4.723, 3.809, 5.899], [3.075, 6.624, 0.324], [6.715, 1.429, 5.359], [3.649, 0.807, 3.534], [10.278, 4.409, 1.943], [8.516, 6.919, 7.368], [2.389, 6.654, 7.065], [1.827, 1.659, 6.433]], "O": [[1.947, 1.181, 0.436], [10.85, 0.813, 6.049], [9.87, 1.015, 0.72], [4.589, 7.087, 1.806], [8.161, 1.181, 8.66], [4.662, 8.188, 4.229], [10.419, 6.697, 10.528], [3.305, 2.314, 5.134], [4.357, 7.501, 6.794], [8.792, 3.598, 3.233], [4.225, 10.508, 1.772], [0.732, 3.419, 5.628], [9.489, 8.989, 0.767], [3.433, 2.578, 2.395], [8.756, 3.713, 0.349], [5.557, 2.113, 7.05], [7.535, 9.019, 2.936], [1.933, 6.175, 2.002], [0.478, 10.55, 8.945], [8.963, 8.692, 8.65], [7.013, 1.069, 1.835], [6.195, 9.39, 0.164], [0.706, 3.917, 0.419], [7.054, 6.931, 8.994], [3.448, 10.158, 9.532], [5.996, 4.044, 1.429], [2.547, 2.103, 8.365], [1.211, 5.091, 7.996], [6.336, 5.338, 6.31], [5.298, 0.021, 4.6], [8.537, 2.777, 5.935], [4.177, 7.122, 9.558], [1.724, 0.021, 3.549], [6.207, 4.254, 9.199], [10.122, 6.371, 2.748], [3.329, 4.442, 10.53], [6.147, 3.179, 4.379], [3.068, 10.685, 6.736], [10.567, 2.684, 8.789], [7.292, 8.2, 6.212], [9.138, 5.143, 8.383], [3.752, 4.89, 7.375], [10.069, 8.664, 4.664], [9.451, 5.811, 5.755], [5.665, 10.011, 7.929], [1.705, 8.489, 0.435], [1.72, 6.759, 5.09], [3.791, 4.838, 4.162], [0.64, 2.974, 2.993], [8.084, 0.001, 5.864], [5.355, 1.723, 10.012], [7.024, 6.198, 3.691], [1.261, 8.018, 8.081], [7.61, 6.557, 0.882], [9.851, 0.501, 3.412]], "Zn": [[8.251, 9.218, 4.81], [1.014, 1.389, 9.592], [5.988, 6.999, 5.23], [6.108, 5.9, 1.964], [10.568, 4.548, 6.798], [2.703, 10.186, 0.469], [2.703, 3.991, 8.719], [0.361, 7.331, 1.408], [10.723, 6.883, 4.627], [2.156, 3.633, 4.082], [9.277, 2.057, 10.153], [5.658, 0.487, 0.586], [2.406, 3.134, 0.873], [5.045, 3.556, 10.658], [0.211, 10.235, 4.649], [4.875, 3.673, 2.954], [7.585, 2.886, 1.821], [6.729, 2.481, 8.589], [4.919, 8.892, 9.52], [8.413, 7.246, 2.644], [9.595, 1.658, 7.346], [2.039, 9.746, 8.097]]}}, "structure_relaxed_by_dft": {"cubic_cell_side_angstrom": 10.847, "positions_angstrom": {"In": [[0.069, 8.651, 9.734], [0.618, 1.057, 2.033], [7.719, 10.071, 7.734], [10.058, 2.314, 4.523], [7.889, 8.234, 10.517], [5.479, 8.948, 2.379], [8.625, 10.585, 1.846], [3.163, 6.756, 3.574], [7.803, 5.203, 10.114], [7.81, 4.596, 4.884], [10.798, 4.812, 9.622], [4.294, 0.846, 8.351], [5.329, 6.027, 8.154], [4.663, 9.431, 6.03], [4.72, 3.802, 5.889], [3.044, 6.612, 0.322], [6.726, 1.432, 5.355], [3.652, 0.804, 3.533], [10.286, 4.421, 1.95], [8.475, 6.895, 7.359], [2.394, 6.636, 7.06], [1.828, 1.67, 6.421]], "O": [[1.951, 1.178, 0.433], [10.841, 0.817, 6.036], [9.874, 0.986, 0.705], [4.566, 7.085, 1.792], [8.144, 1.169, 8.657], [4.637, 8.195, 4.216], [10.401, 6.671, 10.509], [3.306, 2.315, 5.121], [4.365, 7.485, 6.777], [8.792, 3.611, 3.233], [4.22, 10.496, 1.772], [0.741, 3.427, 5.628], [9.507, 8.958, 0.783], [3.442, 2.57, 2.389], [8.759, 3.707, 0.346], [5.551, 2.109, 7.04], [7.519, 9.018, 2.932], [1.911, 6.152, 2.005], [0.463, 10.531, 8.92], [8.959, 8.668, 8.64], [7.018, 1.066, 1.813], [6.196, 9.374, 0.162], [0.708, 3.897, 0.427], [7.031, 6.93, 8.998], [3.443, 10.141, 9.51], [6.002, 4.049, 1.416], [2.546, 2.091, 8.355], [1.203, 5.098, 8.007], [6.345, 5.332, 6.32], [5.312, 0.028, 4.594], [8.528, 2.786, 5.94], [4.147, 7.098, 9.536], [1.719, 0.034, 3.542], [6.2, 4.253, 9.192], [10.104, 6.364, 2.759], [3.325, 4.446, 10.515], [6.15, 3.176, 4.372], [3.069, 10.679, 6.707], [10.556, 2.674, 8.78], [7.272, 8.2, 6.21], [9.11, 5.132, 8.38], [3.744, 4.873, 7.362], [10.048, 8.652, 4.635], [9.431, 5.814, 5.751], [5.655, 9.997, 7.914], [1.696, 8.474, 0.43], [1.728, 6.749, 5.084], [3.803, 4.841, 4.155], [0.648, 2.974, 2.997], [8.091, 0.007, 5.87], [5.345, 1.72, 9.991], [6.997, 6.194, 3.696], [1.262, 8.005, 8.059], [7.607, 6.553, 0.896], [9.825, 0.516, 3.408]], "Zn": [[8.232, 9.214, 4.804], [1.009, 1.374, 9.585], [5.951, 6.988, 5.231], [6.09, 5.905, 1.961], [10.55, 4.55, 6.798], [2.704, 10.173, 0.46], [2.686, 3.977, 8.709], [0.328, 7.343, 1.41], [10.719, 6.874, 4.629], [2.164, 3.645, 4.067], [9.249, 2.041, 10.143], [5.651, 0.483, 0.573], [2.418, 3.131, 0.867], [5.035, 3.545, 10.643], [0.2, 10.228, 4.636], [4.884, 3.667, 2.942], [7.585, 2.886, 1.824], [6.725, 2.485, 8.577], [4.909, 8.864, 9.499], [8.398, 7.239, 2.665], [9.585, 1.648, 7.342], [2.03, 9.741, 8.057]]}}, "run_times": ["melt and quench on the learned potential PET-MAD-S 1.6 (with VASP's single points, to correct its pressure), 6 runs (99 atoms): 1,828 to 5,951 s each on 16 vCPUs (AMD EPYC, Intel Xeon).", "r²SCAN+rVV10 relaxation in VASP, 6 runs (99 atoms): 736 to 3,564 s each on 16 vCPUs (AMD EPYC, Intel Xeon).", "r²SCAN response to a field in VASP, 4 runs (99 atoms): 2,212 to 4,631 s each on 16 vCPUs (AMD EPYC, Intel Xeon).", "r²SCAN response to a field in VASP (again, by damped steps, as the Born charges had missed their sum rule) (99 atoms): 7,559 s on 16 vCPUs (AMD EPYC).", "r²SCAN+rVV10 force constants in VASP, 4 runs (99 atoms): 1,442 to 2,506 s each on 16 vCPUs (AMD EPYC, Intel Xeon).", "r²SCAN+rVV10 elastic constants in VASP, 5 runs (99 atoms): 2,364 to 4,669 s each on 16 vCPUs (AMD EPYC).", "HSE06 levels in VASP, 4 runs (99 atoms): 217 to 400 s each on 16 vCPUs (AMD EPYC, Intel Xeon).", "r²SCAN optical spectrum in VASP, 4 runs (99 atoms): 1,477 to 2,741 s each on 16 vCPUs (AMD EPYC, Intel Xeon).", "r²SCAN+rVV10 elastic constants in VASP, with no result: 3,139 s on 16 vCPUs (AMD EPYC)."]}